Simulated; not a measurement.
{"molecule": "WCp2H", "what": "The cross section and rate for the ionisation of bis(cyclopentadienyl)hydridotungsten by electrons, with its polarisability, in the gas", "formula": "C10H11W", "ligands": {"Cp": "cyclopentadienyl"}, "about": "Each species is calculated as one molecule in vacuum, in its lowest form found. Molecules are chosen to fill series, and some have never been made.", "series": ["The ions of MCp2H, in the gas", "The ions of WHX2, in the gas", "The ions of WCpₙH, in the gas", "The ions of WCp₃₋ₙHₙ, in the gas", "The ions of WCp2Hₙ, in the gas"], "method": {"structure": "The lowest form found of the neutral, a doublet, from starts that the learned potential OrbMol-v2 proposed. It was relaxed in ωB97X-D3(BJ), in PySCF.", "cross_section": "The binary-encounter-Bethe (BEB) model of Kim and Rudd (Phys. Rev. A 50, 3954), a formula with no fitted constant, on the binding and kinetic energies of Hartree–Fock orbitals from PySCF 2.15.1. Those are in def2-TZVP. The level with the largest share (99%) of the orbital that ωB97X-D3(BJ)'s ion lacks is moved to ωB97M-V's vertical ionisation energy, as is any that lies above that, and the others keep Hartree–Fock's energies, which are often too deep. The rates depend strongly on those levels, so they're rougher than the peak. It's the total over all the ions that a collision gives, but leaves out excitation followed by autoionisation. Orbitals of like energies are listed together. Atoms beyond Ne have that basis uncontracted, and SBKJC core potentials, after Huo and Kim (Chem. Phys. Lett. 319, 576). Ionisation from those cores is left out.", "on_G₀W₀'s_levels": "The same sum, on ωB97X-D3(BJ)'s orbitals in that basis, with their binding energies from PySCF's G₀W₀ (density-fitted, by analytic continuation), and with no level moved. Each estimates a band of the photoelectron spectrum, without spin–orbit coupling, though beyond about 20 eV a real band often breaks up into satellites. Levels that DFT puts deeper than 40 eV only keep DFT's energies, and are marked so. A level's make-up is Löwdin's, in the free atoms' orbitals. Each spin has levels of its own, which only roughly stand for the ion's multiplets.", "dipole_and_polarisability": "ωB97M-V without its VV10 term, in PySCF, with all electrons in x2c-TZVPPall and diffuse functions. The polarisability is the electronic part alone, from the dipole in small static fields."}, "checks_against_measurements": ["On 1 measured peak cross section of a transition metal's compound, BEB on Hartree–Fock's levels is off by 0.30 Å² (2.0%), but that is too few to judge. BEB on G₀W₀'s levels is off by 9.7%.", "The rates, and the cross sections away from the peak, aren't checked.", "On 23 measured first photoelectron bands of transition metals' compounds (mostly closed shells), G₀W₀ is off by a mean of 0.25 eV (2.6%) and at most 0.7 eV, which passes the limit of 5% that was set beforehand. Their deeper levels aren't checked.", "On 16 measured polarisabilities (of hydrides, halides, three metallocenes and OsO4), ωB97M-V is off by a mean of 0.31 Å³ (3.6%), which passes the limit of 6% that was set beforehand, as do its trends. It had no case like this one, so this counts as unchecked."], "vertical_ionisation_energy_eV": {"ωB97M-V": 5.99, "PBE0-D3(BJ)": 6.01, "r²SCAN-D4": 6.06, "B2GP-PLYP-D3(BJ)": 6.12}, "Hartree–Fock_orbitals_[binding_eV,kinetic_eV,electrons]": [[6.3, 36.4, 1, "moved to the ionisation energy"], [7.1, 37.0, 1], [8.1, 40.4, 1], [9.3, 30.8, 3], [9.5, 31.5, 1], [10.1, 32.6, 2], [10.3, 32.3, 2], [10.5, 23.2, 2], [13.7, 28.9, 2], [14.4, 36.5, 7], [14.6, 36.4, 1], [15.3, 33.3, 8], [15.8, 24.6, 2], [19.3, 26.3, 3], [19.6, 25.6, 1], [20.2, 35.7, 6], [20.5, 35.2, 2], [26.4, 41.2, 8], [31.7, 40.0, 2], [32.4, 37.1, 2], [50.7, 50.3, 1], [52.1, 49.0, 3], [53.4, 48.8, 2], [92.4, 36.4, 2], [305.9, 435.9, 20]], "BEB_cross_section_Å²": {"8 eV": 0.525, "10 eV": 1.54, "12 eV": 3.57, "15 eV": 6.57, "20 eV": 12.3, "30 eV": 20.5, "50 eV": 27.0, "70 eV": 28.1, "100 eV": 27.1, "200 eV": 21.3, "500 eV": 12.4, "1000 eV": 7.49}, "its_peak": {"eV": 70, "Å²": 28.1}, "BEB_rate_coefficient_for_Maxwellian_electrons_m³_per_s": {"kT = 2 eV": {"value": 2.1e-15, "with_the_methods'_highest_and_lowest_ionisation_energies": [2.1e-15, 2.1e-15]}, "kT = 3 eV": {"value": 1.1e-14, "with_the_methods'_highest_and_lowest_ionisation_energies": [1.1e-14, 1.1e-14]}, "kT = 5 eV": {"value": 5.2e-14, "with_the_methods'_highest_and_lowest_ionisation_energies": [5.2e-14, 5.2e-14]}, "kT = 10 eV": {"value": 2.2e-13, "with_the_methods'_highest_and_lowest_ionisation_energies": [2.2e-13, 2.2e-13]}}, "on_G₀W₀'s_levels": {"G₀W₀_levels_[binding_eV,kinetic_eV,electrons,make-up]": [[5.8, 37.0, 1, "69% W 5d, 30% C 2p"], [6.2, 37.3, 1, "71% W 5d, 28% C 2p"], [6.5, 39.5, 1, "80% W 5d"], [8.9, 31.7, 2, "92% C 2p"], [9.1, 32.9, 2, "76% C 2p"], [9.6, 24.5, 2, "50% H 1s, 23% W 5d"], [9.7, 34.5, 3, "73% C 2p, 23% W 5d"], [9.9, 34.6, 1, "72% C 2p, 24% W 5d"], [12.4, 30.3, 2, "92% C 2p"], [13.1, 36.9, 8, "78% C 2p"], [13.9, 34.0, 8, "68% C 2p, 26% H 1s"], [14.0, 24.9, 2, "82% C 2p"], [17.5, 26.7, 4, "54% C 2p, 30% H 1s"], [18.0, 36.3, 8, "48% C 2p, 26% C 2s"], [22.5, 42.0, 8, "54% C 2s, 29% C 2p"], [26.8, 39.7, 3, "62% C 2s, 24% C 2p"], [27.2, 37.6, 1, "58% C 2s, 24% C 2p"], [46.9, 49.7, 3, "97% W 5p", "DFT's"], [47.9, 49.0, 3, "96% W 5p", "DFT's"], [83.0, 37.0, 2, "94% W 5s", "DFT's"], [279.9, 435.4, 20, "99% C 1s", "DFT's"]], "BEB_cross_section_Å²": {"8 eV": 1.06, "10 eV": 2.55, "12 eV": 4.95, "15 eV": 8.96, "20 eV": 15.8, "30 eV": 25.1, "50 eV": 31.9, "70 eV": 32.8, "100 eV": 31.3, "200 eV": 24.2, "500 eV": 14.0, "1000 eV": 8.41}, "its_peak": {"eV": 66, "Å²": 32.8}, "BEB_rate_coefficient_for_Maxwellian_electrons_m³_per_s": {"kT = 2 eV": 3.3e-15, "kT = 3 eV": 1.6e-14, "kT = 5 eV": 6.9e-14, "kT = 10 eV": 2.8e-13}, "agreement": "Its first level, at 5.80 eV, is 3% below ωB97M-V's vertical ionisation energy. Its peak is 17% above that on Hartree–Fock's levels, and its rate at kT = 3 eV is 42% above theirs."}, "in_ωB97M-V": {"dipole_moment_D": 1.08, "mean_polarisability_Å³": 21.0}, "atoms_in_ωB97X-D3(BJ)_Å": "W 0.000 0.000 0.000; C 2.291 0.280 0.483; C 1.814 -0.895 1.121; C 0.765 -0.507 2.025; C 0.610 0.926 1.926; C 1.565 1.402 0.963; H 3.067 0.311 -0.281; H 2.189 -1.904 0.962; H 0.243 -1.164 2.717; H -0.050 1.546 2.531; H 1.720 2.437 0.663; C -1.999 -0.931 0.281; C -1.541 -1.409 -0.995; C -1.422 -0.289 -1.859; C -1.794 0.887 -1.156; C -2.158 0.502 0.181; H -2.259 -1.548 1.139; H -1.334 -2.444 -1.260; H -1.066 -0.323 -2.887; H -1.814 1.895 -1.566; H -2.560 1.161 0.948; H 0.911 0.006 -1.447", "run_times": ["ωB97X-D3(BJ) relaxations of a neutral species, with its vibrations, and its single points in four functionals and with spin–orbit coupling, and its ions at that structure, its Hartree–Fock orbitals and its dipole in small fields, in PySCF (22 atoms): 2,023 s on 16 vCPUs (AMD EPYC).", "ωB97X-D3(BJ) single points of a neutral and its cation, with the neutral's Hartree–Fock orbitals and G0W0 levels, in PySCF (22 atoms): 417 s on 16 vCPUs (AMD EPYC)."]}